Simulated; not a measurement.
{"formula": "C5H5BrCuN3O2", "space_group": "P2_1/c", "property": "relaxed structure and formation energy", "method": {"name": "r²SCAN+rVV10", "program": "dft", "known_error": "On molecular and organic crystals with hydrogen in our tests, none with a Hubbard U, it put 14 formation energies 0.1 eV per atom below their measured enthalpies, and made volumes 5% too small, on average. Its competing phases and elements may have used any of our builds. Put on one zero, their energies agreed within 0.13 meV per atom in nine of ten, but about one magnetic run in fifty ended in another state."}, "notes": ["The hull is built from a list of measured and predicted phases of these elements, in the same method. Most of those were relaxed by a learned potential and then loosely by DFT, which in a few left the potential's cell as it was.", "In our tests the cohesive energies of 22 transition metals missed by 0.4 eV per atom on average, and a compound carries its elements' errors in proportion.", "The formation energy leaves out zero-point energy, which matters with so much hydrogen, and in our tests those of compounds rich in N–H bonds lay 0.06 to 0.19 eV per atom below their measured enthalpies.", "An organic compound can lie far above the hull and still keep, since its bonds change only over high barriers.", "The groups are judged by their atoms' distances, and leave out bonds to metals.", "A label such as C1 counts that element's sites, in the structure's order.", "The formation energy is relative to fcc Cu, graphite, O₂ molecules, N₂ molecules, H₂ molecules and solid Br₂.", "Our list of phases has no other structure of this formula, so none was compared.", "r²SCAN binds monovalent Cu in halides too weakly against divalent Cu and the metal, by 0.3 to 0.5 eV for each Cu atom in our tests against measurement. So it makes the real CuCl, CuBr and CuI unstable, and halides with less Cu too stable.", "r²SCAN+rVV10 puts Cu's and Ag's filled d levels too high, so such a compound's gap is typically 0.6 to 1.1 eV too narrow, and can close."], "caution": "Some of these results are doubtful; see the notes after them.", "values": {"formation_energy_eV_per_atom": -0.158, "energy_above_hull_meV_per_atom": 346, "cohesive_energy_eV_per_atom": 4.62, "band_gap_eV": 0.69, "gap_is_direct": false, "least_direct_gap_eV": 0.72, "density_g_per_cm3": 2.51, "volume_Å3_per_atom": 11.01, "magnetic_order": "none", "covalent_groups_of_non_metals_per_formula_unit": {"C5H5N3O2": 1}, "dimensions_of_bonding": 1, "is_polar": false, "nearest_neighbours_Å": {"N–H": 1.01, "C–H": 1.08, "O–N": 1.23, "C–N": 1.33, "C–C": 1.36, "Cu–N": 2.0, "Cu–Br": 2.45}, "neighbours": {"Cu": "1 N at 2.00 Å, 3 Br (1 at 2.45, 1 at 2.48 and 1 at 2.56 Å) and 2 Cu at 2.60 and 2.61 Å [CuNBr₃ tetrahedron, angles 94 to 122°]", "C1": "1 H at 1.08 Å, 1 N at 1.33 Å and 1 C at 1.39 Å (N–C–C 122°)", "C2 and C3": "1 H at 1.08 Å and 2 C at 1.36 to 1.42 Å (C–C–C 118 to 119°)", "C4": "2 C at 1.39 and 1.40 Å and 1 N at 1.42 Å", "C5": "2 N at 1.33 and 1.37 Å and 1 C at 1.42 Å", "O1 and O2": "1 N at 1.23 to 1.24 Å", "N1": "2 C at 1.33 and 1.37 Å (118° apart) and 1 Cu at 2.00 Å", "N2": "2 O at 1.23 and 1.24 Å (123° apart) and 1 C at 1.42 Å", "N3": "2 H at 1.01 Å (119° apart) and 1 C at 1.33 Å", "H1, H2 and H3": "1 C at 1.08 Å", "H4": "1 N at 1.01 Å, facing 1 O at 1.96 Å (N–H···O 158°)", "H5": "1 N at 1.01 Å, facing 1 Br at 2.56 Å (N–H···Br 159°)", "Br": "3 Cu (1 at 2.45, 1 at 2.48 and 1 at 2.56 Å)"}, "lowest_mixture_of_other_formulas": [{"formula": "C3H3O3N3", "space_group": "C2/c", "share_of_atoms": 0.471, "formation_energy_eV_per_atom": -0.711, "structure_is_from": "the Materials Project"}, {"formula": "NH4Br", "space_group": "P-43m", "share_of_atoms": 0.265, "formation_energy_eV_per_atom": -0.6, "structure_is_from": "the Materials Project"}, {"formula": "C", "share_of_atoms": 0.176}, {"formula": "Cu", "share_of_atoms": 0.048}, {"formula": "Cu3Br4", "space_group": "P-43m", "share_of_atoms": 0.026, "formation_energy_eV_per_atom": -0.405, "structure_is_from": "OQMD"}, {"formula": "N2", "space_group": "P4_2/mnm", "share_of_atoms": 0.015, "formation_energy_eV_per_atom": -0.047, "structure_is_from": "the Materials Project"}], "energy_above_that_mixture_meV_per_atom": 346}, "measured": ["Measured at 100 K: a = 3.781 Å, b = 7.237 Å, c = 28.815 Å and β = 92.56° (Hassanein et al., Inorganic chemistry, 2015; COD 4346599). The relaxed volume is 5.0% smaller. In the measured cell, the relaxed fractional coordinates put every atom but H within 0.18 Å of its measured place, and every H within 0.29 Å. A measured place of H is often rough, above all where it was found with X-rays, which hardly see H and put it too near the atom that it is bonded to.", "Measured: volume 11.58 Å³/atom (100 K, diffraction)."], "structure": {"cell": {"a": 3.675, "b": 7.233, "c": 28.167, "beta": 90.68}, "sites": [["Cu", "4e", 0.2486, 0.0785, 0.474], ["C", "4e", 0.0326, 0.0366, 0.6176], ["C", "4e", 0.0659, 0.6328, 0.1916], ["C", "4e", 0.1033, 0.2232, 0.8307], ["C", "4e", 0.1352, 0.0274, 0.6651], ["C", "4e", 0.1986, 0.2391, 0.8795], ["O", "4e", 0.3585, 0.1761, 0.1628], ["O", "4e", 0.4305, 0.1651, 0.7276], ["N", "4e", 0.1315, 0.1033, 0.4047], ["N", "4e", 0.3179, 0.1805, 0.6864], ["N", "4e", 0.3585, 0.1002, 0.9025], ["H", "4e", 0.0848, 0.1595, 0.5967], ["H", "4e", 0.1482, 0.6408, 0.2286], ["H", "4e", 0.1679, 0.0968, 0.8121], ["H", "4e", 0.4206, 0.5178, 0.3852], ["H", "4e", 0.4267, 0.113, 0.9373], ["Br", "4e", 0.2674, 0.7401, 0.4875]], "relaxed_in": "r²SCAN+rVV10", "before_relaxation": {"source": "a measured one from the Crystallography Open Database", "space_group": "P2_1/c", "cell": {"a": 3.781, "b": 7.237, "c": 28.815, "beta": 92.56}, "sites": [["Cu", "4e", 0.2398, 0.0923, 0.4735], ["C", "4e", 0.0364, 0.0204, 0.6185], ["C", "4e", 0.0627, 0.6481, 0.1906], ["C", "4e", 0.1096, 0.2093, 0.8317], ["C", "4e", 0.1352, 0.0111, 0.6652], ["C", "4e", 0.2045, 0.225, 0.8798], ["O", "4e", 0.379, 0.1975, 0.1633], ["O", "4e", 0.4187, 0.1492, 0.728], ["N", "4e", 0.1316, 0.1185, 0.4043], ["N", "4e", 0.3218, 0.1639, 0.6869], ["N", "4e", 0.37, 0.09, 0.9027], ["H", "4e", 0.0883, 0.127, 0.6021], ["H", "4e", 0.1303, 0.6567, 0.2219], ["H", "4e", 0.1643, 0.1026, 0.8155], ["H", "4e", 0.4205, 0.5106, 0.3886], ["H", "4e", 0.4273, 0.1026, 0.9318], ["Br", "4e", 0.2589, 0.7482, 0.4869]]}}, "notes_on_the_results": {"notes": ["DFT reaches this structure both by itself and after a learned potential has taken the relaxation's first steps. No distortion of lower symmetry was looked for, except any that an order of spins or orbitals brings, so the crystal may be unstable against one.", "With a gap as narrow as this crystal's, r²SCAN+rVV10 can put the wrong valley lowest, as it does in Ge.", "Through its 3 Br, Cu shares edges with 2 Cu, and corners with 2 Cu (Cu–Br–Cu 94°). That count leaves out C, O and N.", "The strongest bonds, judged by their lengths, form chains, and the shortest contact between those is O–H at 1.96 Å. Between atoms other than H it is O–N at 2.92 Å.", "No moments survive from a start with parallel spins.", "The band gap is indirect, from Γ to a point near k = (0.5, 0.38, 0). The least direct gap lies at Γ. Here k is in the reciprocal axes of the conventional cell."]}, "run_times": {"relaxation_and_ground_state": ["The learned potential PET-MAD, first guess at the structure, which DFT may not use (68 atoms): 56 s on 4 vCPUs (AMD EPYC).", "r²SCAN+rVV10 single point, 4 runs (68 atoms): from 19 s (18 k-points, spin-polarised) to 36 s (96 k-points) on 16 vCPUs (AMD EPYC), summing to 1.9 min.", "r²SCAN+rVV10 relaxation, 4 runs (68 atoms): from 25 s (18 k-points, 6 steps) to 53 s (28 k-points, 12 steps) on 16 vCPUs (AMD EPYC), summing to 2.3 min.", "r²SCAN+rVV10 single point with band energies, 2 runs (68 atoms, 36 k-points): 26 s (bands at 20 k-points) and 52 s (bands at 83 k-points) on 16 vCPUs (AMD EPYC).", "Together these used 92 vCPU-minutes."]}}